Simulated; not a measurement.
{"title": "On bare wurtzite ZnO(10-10), one Zn atom takes 2 Cl and then 2 THF", "sort": "ligand addition", "process": "A model of a step in thermal atomic layer etching. Materials and reagents are varied systematically, so this pair needn't be a known or workable etch.", "surface": "bare wurtzite ZnO(10-10). The reacting atom is one of the top Zn atoms, chosen for its low coordination. It starts with 3 O as neighbours.", "notation": "Each energy is that of its equation's right side less the left, so it's negative where energy is released. What isn't in square brackets is a gas. THF is tetrahydrofuran.", "series": [{"series": "On oxides, a metal atom takes 2 Cl and then 2 THF", "what_changes": "the surface", "here": "bare wurtzite ZnO(10-10)"}, {"series": "On bare wurtzite ZnO(10-10), one Zn atom takes 2 Cl and then 2 of a neutral base", "what_changes": "the ligand", "here": "THF"}, {"series": "On bare wurtzite ZnO(10-10), one Zn atom takes 2 Cl and then one THF after another", "what_changes": "their number", "here": 2}], "method": {"slab": "The slab was cut from the bulk crystal, with 4 bilayers, of which the lowest 2 are held. Its back is bare and relaxed. For this record DFT relaxed all but the 64 held atoms of the slab's 128 (Zn₆₄O₆₄), in a periodic cell of 12.23 by 12.23 Å at 116° (1.34 nm²) that is 30 Å high.", "dft": "Plane-wave PAW DFT in our DFT code, with a cutoff of 570 eV (around which the plane waves fade out), the Γ point alone, Gaussian smearing of 0.02 eV and a dipole correction. Each gas is one molecule in a box, at the same cutoff. Structures were converged on r²SCAN+rVV10's own forces, to 0.03 eV/Å unless a doubt says otherwise, by our optimiser, in which a learned potential only chooses the next point. Each energy is then a single point with a search for lower electronic states, magnetic ones included. The values in HSE06-D3(BJ), rev-vdW-DF2, RPBE and ωB97M-V are such single points on r²SCAN+rVV10's structures, and not those methods' own minima or saddles. RPBE has no dispersion term, so can put a state that dispersion binds, as it does a large adsorbed molecule, far too high.", "search": "Each changed surface was searched with the potential PET-MAD-S 1.6, learned from r²SCAN without spin, with D3(BJ) added, in 480 to 1008 relaxations from random starts, short hot dynamics, ligands placed anew, hops of anions and hops of protons. Only forms in which every ligand is whole and bonded to the reacting atom, and no other metal atom has moved by over 1.6 Å, were counted. Those counts include a deeper search, from new starts and with more moves of anions, for the surface with 2 Cl and 1 THF on its Zn atom and 2 H on its O atoms, the surface with 2 Cl and 2 THF on its Zn atom and 2 H on its O atoms and the surface without its Zn atom and with 2 H in its place. Some of its starts had the Cl and OH where other ligands' searches had put them. The vacancy was also searched without the limit on moves, which gained 0.1 eV at most. Molecules' shapes and spins were searched with the learned potential OrbMol-v2. DFT relaxed the lowest one or few of each, and its own lowest is given. A lower form may exist.", "crystal": "The bulk crystal is ZnO in the space group P6_3mc, relaxed in r²SCAN+rVV10, with a 7×7×4 mesh of k-points."}, "known_errors": ["This sort of step hasn't been checked against measurements on surfaces.", "A search with twice the effort and another seed led DFT to a form of one of the changed surfaces over 0.1 eV lower in 11 of 46 repeated cases (by up to 1.33 eV). Those repeats were made without any deeper search. On halides, slabs with 1.5 to 2.1 times the atoms changed 12 cases' energies by 0.076 eV on average (2.1% of their mean size), and by at most 0.22. VASP, on the same structures and where it found the same total moments, changed 26 cases' energies by 0.035 eV on average (1.3% of their mean size), and by at most 0.18. A finer k-mesh changed 24 cases' energies by 0.007 eV on average (0.2% of their mean size), and by at most 0.08.", "With two or more ligands on the atom, one search alone can miss a far lower form. ", "Molecules and crystals passed our check of the changes between like cases, against measured or tabulated enthalpies, which include the vibrations that these energies lack. r²SCAN+rVV10's mean errors, with their shares of the enthalpies' mean size, were 0.17 eV (5%) for 19 sublimations of halides, 0.10 eV (9%) for 13 gaseous dimers and adducts, 0.31 eV (33%) for 9 gas reactions that each exchange two to four F for Cl (half of it from InF₃ alone) and 0.33 eV (35%) for 4 reactions that form gaseous acetylacetonates. In the first two groups its values mostly lie above the enthalpies. On r²SCAN+rVV10's structures the four shares were 4, 8, 50 and 52% in HSE06-D3(BJ); 11, 10, 39 and 46% in rev-vdW-DF2; 43, 42, 41 and 53% in RPBE; 4, 5, 35 and 24% in ωB97M-V.", "Energies are electronic ones, extrapolated to no smearing, with no zero-point, thermal or entropy terms and no spin–orbit coupling. They hold for this slab and coverage, and the slab's size wasn't varied for this case.", "These are differences between minima. No barrier was calculated, nor any decomposition of the ligands, and each gas is the one written molecule, though some would condense or form larger ones."], "values": [{"quantity": "energy to take up the last ligand", "definition": "[the surface with 2 Cl and 1 THF on its Zn atom and 2 H on its O atoms] + THF → [the surface with 2 Cl and 2 THF on its Zn atom and 2 H on its O atoms]", "eV": {"r²SCAN+rVV10": -0.75, "HSE06-D3(BJ)": -0.73, "rev-vdW-DF2": -0.63, "RPBE": 0.22, "ωB97M-V": -0.76}, "agreement": "The 4 methods with dispersion agree on the sign, and span 0.13 eV, or 17% of r²SCAN+rVV10's value. RPBE, without dispersion, has the opposite sign to r²SCAN+rVV10."}, {"quantity": "energy for the atom to leave with its ligands", "definition": "[the surface with 2 Cl and 2 THF on its Zn atom and 2 H on its O atoms] → [the surface without its Zn atom and with 2 H in its place] + ZnCl₂(THF)₂", "eV": {"r²SCAN+rVV10": 3.16, "HSE06-D3(BJ)": 3.25, "rev-vdW-DF2": 2.66, "RPBE": 0.83, "ωB97M-V": 3.2}, "agreement": "The 4 methods with dispersion agree on the sign, and span 0.59 eV, or 19% of r²SCAN+rVV10's value. RPBE, without dispersion, has the same sign as r²SCAN+rVV10."}, {"quantity": "energy of the whole removal from this site", "definition": "[the starting surface] + 2 HCl + 2 THF → [the surface without its Zn atom and with 2 H in its place] + ZnCl₂(THF)₂", "eV": {"r²SCAN+rVV10": -2.83, "HSE06-D3(BJ)": -2.68, "rev-vdW-DF2": -2.61, "RPBE": -2.14, "ωB97M-V": -2.89}, "agreement": "The 4 methods with dispersion agree on the sign, and span 0.28 eV, or 10% of r²SCAN+rVV10's value. RPBE, without dispersion, has the same sign as r²SCAN+rVV10."}, {"quantity": "energy of the whole removal from the bulk crystal", "definition": "[one Zn atom's share of the bulk crystal] + 2 HCl + 2 THF → ZnCl₂(THF)₂ + H₂O", "eV": {"r²SCAN+rVV10": -1.59, "HSE06-D3(BJ)": -1.52, "rev-vdW-DF2": -1.51, "RPBE": -1.38, "ωB97M-V": -1.63}, "agreement": "The 4 methods with dispersion agree on the sign, and span 0.12 eV, or 8% of r²SCAN+rVV10's value. RPBE, without dispersion, has the same sign as r²SCAN+rVV10."}], "notes": ["In the search for the surface with 2 Cl and 1 THF on its Zn atom and 2 H on its O atoms, the learned potential met a form 0.45 eV below its own lowest, in which a ligand was no longer bonded to the reacting atom, and which DFT didn't calculate. That form was passed over, so the state may be metastable.", "With 2 Cl and 1 THF, the Zn atom has moved 5.6 Å from its site, and is already partly removed.", "In the search for the surface with 2 Cl and 2 THF on its Zn atom and 2 H on its O atoms, the learned potential met a form 0.42 eV below its own lowest, in which a ligand was no longer bonded to the reacting atom, and which DFT didn't calculate. That form was passed over, so the state may be metastable.", "With 2 Cl and 2 THF, the Zn atom has moved 7.2 Å from its site, and is already partly removed."], "states": {"about": "All of these are r²SCAN+rVV10's, unless a key names another method. An atom's number is its place in the cell, and a bonded neighbour is any atom within about 1.3 times the sum of the covalent radii. A slab's gap and edges are those of the whole thin slab at its k-points, surface states and underside included, so they aren't the material's own. Where a molecule has no bound empty level, its LUMO is a state of its box. The dipole is the whole cell's, and is positive where its positive end is on top. Numbers differ from state to state. Positions are those of the reacting atom, its ligands and their bonded neighbours, or of the atoms around a vacancy, with the vacuum along +z.", "each": [{"state": "the starting surface", "formula": "Zn₆₄O₆₄", "bonded_neighbours_Å": {"Zn115": "O123 1.84, O107 1.91, O110 1.91"}, "bonds_that_tie_it_to_the_surface_Å": {"Zn115": [1.84, 1.91, 1.91]}, "bader_charges_e": {"Zn115": 1.25}, "gap_eV": {"r²SCAN+rVV10": 1.26, "HSE06-D3(BJ)": 2.55}, "band_edges_from_the_vacuum_eV": {"r²SCAN+rVV10": {"highest_filled": -5.91, "lowest_empty": -4.65}, "HSE06-D3(BJ)": {"highest_filled": -6.72, "lowest_empty": -4.17}}, "dipole_e_Å": -0.02, "positions_Å": "O107 -3.77 9.94 14.35; O110 -5.47 7.20 14.35; Zn115 -3.92 8.13 14.97; O123 -2.39 7.18 15.32"}, {"state": "the surface with 2 Cl and 1 THF on its Zn atom and 2 H on its O atoms", "formula": "Zn₆₄C₄H₁₀O₆₅Cl₂", "other_starts_relaxed_by_dft_lie_higher_by_eV": [0.08, 0.27, 0.62, 0.68, 0.81], "bonded_neighbours_Å": {"Zn115": "O125 2.08, O126 2.08, O132 2.13, Cl131 2.34, Cl145 2.38", "H129": "O128 0.96", "H130": "O123 0.97"}, "bonds_that_tie_it_to_the_surface_Å": {"Zn115": [2.08, 2.08]}, "ligands'_bonds_to_metal_atoms_Å": ["Cl: Cl131–Zn115 2.34, Cl131–Zn117 2.40", "THF: O132–Zn115 2.13", "Cl: Cl145–Zn115 2.38, Cl145–Zn120 2.30"], "rise_from_its_starting_place_Å": 1.81, "bader_charges_e": {"Zn115": 1.3, "Cl131": -0.64, "O132": -1.09, "Cl145": -0.64, "sum over the ligands": -1.23}, "gap_eV": {"r²SCAN+rVV10": 1.3, "HSE06-D3(BJ)": 2.59}, "dipole_e_Å": 0.45}, {"state": "the surface with 2 Cl and 2 THF on its Zn atom and 2 H on its O atoms", "formula": "Zn₆₄C₈H₁₈O₆₆Cl₂", "other_starts_relaxed_by_dft_lie_higher_by_eV": [0.01, 0.06, 0.07], "bonded_neighbours_Å": {"Zn115": "O125 1.95, O145 2.14, O131 2.14, Cl129 2.41, Cl144 2.42", "H130": "O123 0.97", "H158": "O128 0.96"}, "bonds_that_tie_it_to_the_surface_Å": {"Zn115": [1.95]}, "ligands'_bonds_to_metal_atoms_Å": ["Cl: Cl129–Zn115 2.41, Cl129–Zn120 2.29", "THF: O131–Zn115 2.14", "Cl: Cl144–Zn115 2.42, Cl144–Zn117 2.31", "THF: O145–Zn115 2.14"], "rise_from_its_starting_place_Å": 2.33, "bader_charges_e": {"Zn115": 1.32, "Cl129": -0.65, "O131": -1.1, "Cl144": -0.65, "O145": -1.1, "sum over the ligands": -1.22}, "gap_eV": {"r²SCAN+rVV10": 1.3, "HSE06-D3(BJ)": 2.6}, "band_edges_from_the_vacuum_eV": {"r²SCAN+rVV10": {"highest_filled": -4.7, "lowest_empty": -3.4}, "HSE06-D3(BJ)": {"highest_filled": -5.55, "lowest_empty": -2.95}}, "dipole_e_Å": 0.89, "positions_Å": "Zn115 -5.57 1.56 17.30; Zn117 -7.45 2.72 15.26; Zn120 -3.11 0.03 15.25; O123 -2.49 7.24 15.28; O125 -5.76 1.67 15.37; O128 -1.41 -1.02 15.28; Cl129 -3.52 0.30 17.48; H130 -3.31 7.75 15.17; O131 -6.50 -0.13 18.22; C132 -7.89 -0.17 18.63; C133 -8.07 -1.55 19.23; C134 -7.23 -2.40 18.29; C135 -6.04 -1.51 18.00; H136 -8.05 0.65 19.32; H137 -8.53 -0.03 17.75; H138 -9.12 -1.85 19.26; H139 -7.67 -1.58 20.25; H140 -7.78 -2.60 17.36; H141 -6.92 -3.35 18.72; H142 -5.20 -1.67 18.69; H143 -5.69 -1.58 16.97; Cl144 -7.62 2.81 17.56; O145 -4.49 3.15 18.22; C146 -5.10 4.41 18.62; C147 -3.96 5.20 19.22; C148 -2.80 4.83 18.30; C149 -3.06 3.36 18.02; H150 -5.50 4.91 17.73; H151 -5.91 4.19 19.30; H152 -4.17 6.27 19.24; H153 -3.77 4.87 20.25; H154 -2.86 5.40 17.37; H155 -1.82 4.99 18.75; H156 -2.82 3.08 16.99; H157 -2.54 2.69 18.71; H158 -1.16 -1.18 16.19"}, {"state": "THF", "formula": "C₄H₈O", "bader_charges_e": {"O1": -1.09}}, {"state": "the surface without its Zn atom and with 2 H in its place", "formula": "Zn₆₃H₂O₆₄", "other_starts_relaxed_by_dft_lie_higher_by_eV": [0.09, 0.2], "bonded_neighbours_Å": {"H128": "O122 0.96", "H129": "O110 0.98", "O107": "Zn115 1.88, Zn104 1.93, Zn83 1.93", "O110": "H129 0.98, Zn117 1.96, Zn103 2.04, Zn86 2.06", "O122": "H128 0.96, Zn102 1.93, Zn99 1.94"}, "gap_eV": {"r²SCAN+rVV10": 1.29, "HSE06-D3(BJ)": 2.58}, "dipole_e_Å": 0.09, "positions_Å": "O107 -3.80 9.80 14.37; O110 -5.43 7.28 14.33; O122 -2.07 6.98 15.39; H128 -2.56 7.30 16.15; H129 -4.73 7.89 14.66"}, {"state": "ZnCl₂(THF)₂", "formula": "ZnC₈H₁₆O₂Cl₂", "other_starts_relaxed_by_dft_lie_higher_by_eV": [0.06], "bonded_neighbours_Å": {"Zn1": "O4 2.09, O17 2.09, Cl3 2.16, Cl2 2.16"}, "bader_charges_e": {"Zn1": 1.22, "Cl2": -0.67, "Cl3": -0.67, "O4": -1.1, "O17": -1.1}, "homo_lumo_gap_eV": {"r²SCAN+rVV10": 6.14, "HSE06-D3(BJ)": 6.64}, "positions_Å": "Zn1 9.21 10.34 7.99; Cl2 7.77 8.90 7.30; Cl3 10.21 12.07 7.17; O4 8.49 10.91 9.87; C5 9.20 12.01 10.51; C6 8.42 13.28 10.14; C7 7.11 12.75 9.51; C8 7.09 11.29 9.90; H9 10.22 11.99 10.13; H10 9.20 11.82 11.58; H11 8.22 13.88 11.03; H12 8.98 13.88 9.43; H13 6.23 13.28 9.85; H14 7.16 12.84 8.42; H15 6.72 11.14 10.92; H16 6.57 10.62 9.22; O17 10.75 9.26 8.91; C18 10.38 7.95 9.41; C19 10.72 6.96 8.29; C20 11.54 7.79 7.28; C21 11.91 9.03 8.07; H22 9.32 8.00 9.65; H23 10.96 7.77 10.31; H24 11.29 6.12 8.69; H25 9.81 6.57 7.83; H26 12.42 7.26 6.92; H27 10.93 8.06 6.43; H28 12.77 8.87 8.72; H29 12.06 9.93 7.47"}, {"state": "HCl", "formula": "HCl", "bonded_neighbours_Å": {"H1": "Cl2 1.28"}, "bader_charges_e": {"H1": 0.29, "Cl2": -0.29}}, {"state": "H₂O", "formula": "H₂O", "bonded_neighbours_Å": {"H1": "O2 0.96"}, "bader_charges_e": {"H1": 0.57, "O2": -1.14}}]}, "run_times": ["r²SCAN+rVV10 relaxation in our DFT code, with the learned potential PET-MAD choosing the steps, 17 runs (128 to 158 atoms): 30 to 396 s each on 16 vCPUs (AMD EPYC, Intel Xeon).", "r²SCAN+rVV10 single point in our DFT code, with a search for lower electronic states, 17 runs (128 to 158 atoms): 63 to 315 s each on 16 vCPUs (AMD EPYC, Intel Xeon).", "search for low forms with the learned potential PET-MAD and D3(BJ), 22 runs (129 to 158 atoms): 736 to 5,716 s each on 16 vCPUs (AMD EPYC, Intel Xeon).", "search for low forms with the learned potential PET-MAD and D3(BJ), 3 runs (128 to 129 atoms): 1,437 to 2,413 s each on 32 vCPUs (AMD EPYC).", "rev-vdW-DF2 single point in our DFT code, with a search for lower electronic states, 5 runs (128 to 158 atoms): 40 to 99 s each on 16 vCPUs (AMD EPYC, Intel Xeon).", "RPBE single point in our DFT code, with a search for lower electronic states, 5 runs (128 to 158 atoms): 31 to 57 s each on 16 vCPUs (AMD EPYC).", "HSE06-D3(BJ) single point in our DFT code, with a search for lower electronic states, 2 runs (128 to 129 atoms): 13 to 17 s each on one H200.", "ωB97M-V single point in our DFT code, with a search for lower electronic states (128 atoms): 30 s on one H100.", "HSE06-D3(BJ) single point in our DFT code, with a search for lower electronic states, 2 runs (145 to 158 atoms): 539 to 845 s each on 16 vCPUs (Intel Xeon, Intel Xeon 6975P-C).", "ωB97M-V single point in our DFT code, with a search for lower electronic states, 2 runs (145 to 158 atoms): 2,378 to 2,589 s each on 16 vCPUs (Intel Xeon).", "search for a molecule's low forms with the learned potential OrbMol-v2, 4 runs (2 to 29 atoms): 8 to 171 s each on 8 vCPUs (AMD EPYC).", "r²SCAN+rVV10 relaxation of a molecule in our DFT code, with the learned potential OrbMol-v2 choosing the steps, 5 runs (2 to 29 atoms): 13 to 57 s each on 16 vCPUs (AMD EPYC).", "r²SCAN+rVV10 single point of a molecule in our DFT code, with a search for lower electronic states, 3 runs (2 to 13 atoms): 32 to 41 s each on 8 vCPUs (AMD EPYC).", "rev-vdW-DF2 single point of a molecule in our DFT code, with a search for lower electronic states, 3 runs (2 to 13 atoms): 18 to 26 s each on 8 vCPUs (AMD EPYC).", "RPBE single point of a molecule in our DFT code, with a search for lower electronic states, 3 runs (2 to 13 atoms): 9 to 13 s each on 8 vCPUs (AMD EPYC).", "HSE06-D3(BJ) single point of a molecule in our DFT code, with a search for lower electronic states, 3 runs (2 to 13 atoms): 17 to 38 s each on 8 vCPUs (AMD EPYC).", "a run of our DFT code that needed more memory (13 atoms): 41 s on 8 vCPUs (AMD EPYC).", "ωB97M-V single point of a molecule in our DFT code, with a search for lower electronic states (13 atoms): 18 s on one H200.", "HSE06-D3(BJ) single point in our DFT code, with a search for lower electronic states (129 atoms): 26 s on one H100.", "ωB97M-V single point in our DFT code, with a search for lower electronic states, 2 runs (129 atoms): 30 to 35 s each on one H200.", "r²SCAN+rVV10 single point of a molecule in our DFT code, with a search for lower electronic states, 2 runs (29 atoms): 110 to 115 s each on 16 vCPUs (Intel Xeon).", "rev-vdW-DF2 single point of a molecule in our DFT code, with a search for lower electronic states (29 atoms): 50 s on 16 vCPUs (AMD EPYC).", "RPBE single point of a molecule in our DFT code, with a search for lower electronic states (29 atoms): 33 s on 16 vCPUs (Intel Xeon).", "HSE06-D3(BJ) single point of a molecule in our DFT code, with a search for lower electronic states (29 atoms): 107 s on 16 vCPUs (Intel Xeon).", "ωB97M-V single point of a molecule in our DFT code, with a search for lower electronic states (29 atoms): 398 s on 16 vCPUs (Intel Xeon).", "ωB97M-V single point of a molecule in our DFT code, with a search for lower electronic states, 2 runs (2 to 3 atoms): 60 to 66 s each on 8 vCPUs (AMD EPYC).", "r²SCAN+rVV10 single point of the bulk crystal in our DFT code, with a search for lower electronic states (4 atoms): 4 s on 16 vCPUs (AMD EPYC).", "rev-vdW-DF2 single point of the bulk crystal in our DFT code, with a search for lower electronic states (4 atoms): 4 s on 16 vCPUs (AMD EPYC).", "RPBE single point of the bulk crystal in our DFT code, with a search for lower electronic states (4 atoms): 4 s on 16 vCPUs (AMD EPYC).", "HSE06-D3(BJ) single point of the bulk crystal in our DFT code, with a search for lower electronic states (4 atoms): 14 s on one H200.", "ωB97M-V single point of the bulk crystal in our DFT code, with a search for lower electronic states (4 atoms): 14 s on one H100."]}